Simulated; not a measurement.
{"formula": "Ba2RhAg2", "space_group": "C2/m", "property": "electric field gradients and quadrupole couplings", "method": {"name": "r²SCAN", "program": "dft", "known_error": "In our tests on 74 crystals, 83 quadrupole couplings of various elements lay typically 10% from the measured ones, and within 25% four times in five, though small ones can be far off."}, "notes": ["The gradients are for atoms at rest. Vzz is the tensor's principal value of largest size. A coupling is the size of eQVzz/h, for the isotope's tabulated quadrupole moment Q (Stone, IAEA, INDC(NDS)-0833, 2021). A site's number counts its element's sites in the structure's order."], "caution": "Some of these results are doubtful; see the notes after them.", "structure": {"cell": {"a": 11.903, "b": 4.392, "c": 12.05, "beta": 111.73}, "sites": [["Ba", "4i", 0.001, 0, 0.1571], ["Ba", "4i", 0.1989, 0, 0.6346], ["Rh", "4i", 0.3161, 0, 0.1922], ["Ag", "4i", 0.2966, 0, 0.9504], ["Ag", "4i", 0.4778, 0, 0.6079]], "relaxed_in": "r²SCAN", "starting_structure": "a calculated one from the Alexandria database"}, "values": {"sites": {"Ba1": {"Vzz_1e21_V_per_m2": 8.4, "asymmetry": 0.68, "Vzz_axis": "at 82° to its shortest bond (to Rh)", "isotope": "137Ba", "quadrupole_coupling_size_MHz": 48.0, "highest_NQR_line_MHz": 25.7}, "Ba2": {"Vzz_1e21_V_per_m2": 0.74, "asymmetry": 0.84, "Vzz_axis": "at 74° to its shortest bond (to Rh)", "isotope": "137Ba", "quadrupole_coupling_size_MHz": 4.25, "highest_NQR_line_MHz": 2.36}, "Rh": {"Vzz_1e21_V_per_m2": -5.44, "asymmetry": 0.83}, "Ag1": {"Vzz_1e21_V_per_m2": 9.14, "asymmetry": 0.1}, "Ag2": {"Vzz_1e21_V_per_m2": -8.11, "asymmetry": 0.63}}}, "ground_state": {"method": "r²SCAN", "program": "dft", "energy_above_hull_meV_per_atom": 75, "magnetic_order": "none"}, "notes_on_the_results": {"notes": ["At Rh, Ag1 and Ag2, a coarser mesh of k-points may change the gradient by up to a quarter, or by 0.04 × 10²¹ V/m² where it is small.", "Where the asymmetry is near 1, Vzz's sign and axis say little."]}, "run_times": {"this_property": ["r²SCAN single point with electric field gradients, 2 runs (10 atoms): 28 s (1,440 k-points) and 33 s (675 k-points) on 16 vCPUs."]}}